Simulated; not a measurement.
{"formula": "Ag6Au5Sn", "space_group": "Immm", "property": "Bader charges", "method": {"name": "r²SCAN, with Bader's analysis of the density", "program": "our DFT code", "known_error": "In our tests on over 100 crystals, our DFT code's and VASP's mean charges of an element differed by 0.01 e in the median, and by about 0.3 e at most, in perchlorates, where our DFT code's match a calculation with all the electrons."}, "notes": ["Sites are numbered by element in the order of the structure's list, and are given only where an element's atoms differ by 0.05 e or more.", "A Bader charge is not an oxidation state: in a salt it's usually smaller, and in an alloy it also counts how the atoms share the space.", "Our own script averages the atoms' charges, and gives any maximum of the density on a bond between two like atoms of a non-metal or metalloid to those atoms.", "Electrons between the atoms, as in an electride, count as an atom's unless the density has a maximum there.", "The values leave out spin–orbit coupling."], "structure": {"cell": {"a": 4.067, "b": 8.466, "c": 12.442}, "sites": [["Ag", "4g", 0, 0.2421, 0], ["Ag", "8l", 0, 0.2541, 0.3317], ["Au", "2b", 0, 0.5, 0.5], ["Au", "4i", 0, 0, 0.1671], ["Au", "4j", 0.5, 0, 0.3331], ["Sn", "2c", 0.5, 0.5, 0]], "relaxed_in": "r²SCAN", "starting_structure": "a calculated one from the Alexandria database"}, "values": {"mean_charges_e": {"Ag": 0.16, "Au": -0.3, "Sn": 0.56}, "charges_of_unlike_sites_e": {"Au1": -0.23, "Au2": -0.23, "Au3": -0.4}, "mean_basin_volumes_Å3": {"Ag": 16.3, "Au": 19.6, "Sn": 18.6}}, "ground_state": {"method": "r²SCAN", "program": "our DFT code", "energy_above_hull_meV_per_atom": 26, "magnetic_order": "none"}, "run_times": {"this_property": ["Our DFT code, r²SCAN single point with Bader charges (12 atoms, 384 k-points): 55 s on 4 vCPUs (AMD EPYC)."]}}